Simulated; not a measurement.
{"formula": "Ti2NbPt", "space_group": "P4_2/mmc", "property": "electric field gradients and quadrupole couplings", "method": {"name": "r²SCAN", "program": "dft", "known_error": "These runs use the DFT code's usual PAW data, as the ground state did."}, "notes": ["The gradients are for atoms at rest. Vzz is the tensor's principal value of largest size. A coupling is the size of eQVzz/h, for the isotope's tabulated quadrupole moment Q (Stone, IAEA, INDC(NDS)-0833, 2021).", "Spin–orbit coupling is left out, which can move the gradients at and beside Pt. In our tests it moved some heavy elements' by next to nothing, and Bi's in Bi₂Se₃ by over half.", "We haven't compared a gradient at Pt with measurement, so the known error doesn't cover it.", "The gradients are those of the magnetic state, whose order, uneven filling of the orbitals or slight distortion can give a site a gradient or an asymmetry that the structure's symmetry forbids. Where it makes a site's atoms differ, the largest is given. An NQR line leaves out the hyperfine field of that order, which would split it."], "caution": "Some of these results are doubtful; see the notes after them.", "structure": {"cell": {"a": 5.083, "c": 5.074}, "sites": [["Ti", "4j", 0.2483, 0, 0], ["Nb", "2f", 0.5, 0.5, 0.25], ["Pt", "2c", 0, 0.5, 0]], "relaxed_in": "r²SCAN", "starting_structure": "a calculated one from the Open Quantum Materials Database"}, "values": {"sites": {"Ti": {"Vzz_1e21_V_per_m2": 3.1, "asymmetry": 0.01, "isotope": "49Ti", "quadrupole_coupling_size_MHz": 18.5, "highest_NQR_line_MHz": 3.97}, "Nb": {"Vzz_1e21_V_per_m2": 12.3, "asymmetry": 0.0, "isotope": "93Nb", "quadrupole_coupling_size_MHz": 94.9, "highest_NQR_line_MHz": 15.8}, "Pt": {"Vzz_1e21_V_per_m2": 4.59, "asymmetry": 0.23, "Vzz_axis": "at right angles to c"}}}, "ground_state": {"method": "r²SCAN", "program": "dft", "energy_above_hull_meV_per_atom": 6, "magnetic_order": "antiferromagnetic"}, "notes_on_the_results": {"notes": ["By Löwdin's projections in the DFT code, Pt's d orbitals hold 8.80 electrons, and dxy + dx²−y² − (dxz + dyz)/2 − dz² is 0.00, with z along the axis of Vzz. These counts move charge from anions to cations, so they compare only between sites with like neighbours, and to about 0.03 electron. A positive imbalance makes Vzz more positive, but uneven p orbitals, which aren't counted, often outweigh it.", "The gradient at Pt is what is left of large parts that cancel.", "At Ti and Nb, a coarser mesh of k-points may change the gradient by up to a quarter, or by 0.04 × 10²¹ V/m² where it is small.", "The remaining notes are on the crystal's structure and ground state.", "The crystal lies 6 meV per atom above another structure of this formula, one from OQMD in space group Ama2.", "DFT often gives a metal weak moments that the real one lacks, so this one's may not be real."]}, "run_times": {"this_property": ["r²SCAN single point with electric field gradients (16 atoms, 700 k-points, spin-polarised): 2.0 min on 16 vCPUs (Intel Xeon).", "r²SCAN single point with electric field gradients on a coarser k-mesh as a check (16 atoms, 350 k-points, spin-polarised): 1.9 min on 4 vCPUs (Intel Xeon).", "r²SCAN single point (16 atoms, 350 k-points, spin-polarised): 26 s on 16 vCPUs (AMD EPYC).", "Together these used 47 vCPU-minutes."]}}